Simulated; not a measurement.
{"material": "amorphous In₈₈Si₁₂ oxide", "nominal_atomic_percent": {"In": 34.38, "O": 60.94, "Si": 4.69}, "how_its_cells_were_made": "The learned potential PET-MAD-S 1.6 cooled 6 melts of about 99 atoms (starting temperature 3100 to 3600 K) at 68 to 240 K/ps, with its pressure corrected to DFT's, to 45% of their starting temperature, and then to 300 K in a few ps. VASP, in r²SCAN+rVV10 without spin, then relaxed each glass's atoms and volume at 0 K. Springs kept the hot anions from pairing. So fast a quench leaves more disorder than a real glass has, and the composition may really crystallise or unmix.", "cell": "Number 4 of 6. One cell's values scatter about the glass's.", "atoms_in_the_cell": {"In": 34, "O": 61, "Si": 5}, "structure": {"method": "A learned potential's quench, last relaxed in r²SCAN+rVV10 by our DFT code.", "cubic_cell_side_angstrom": 10.978, "positions_angstrom": {"In": [[2.78, 7.71, 0.06], [5.6, 7.63, 1.7], [4.47, 8.86, 8.13], [10.89, 1.66, 9.13], [9.16, 1.17, 0.86], [0.58, 0.94, 3.82], [7.55, 7.55, 7.15], [7.28, 4.73, 9.54], [0.2, 9.2, 1.38], [6.47, 1.71, 2.92], [10.35, 9.35, 9.46], [3.51, 3.11, 3.79], [4.3, 5.66, 8.7], [9.72, 7.04, 4.49], [0.03, 5.04, 10.22], [6.97, 4.25, 5.9], [1.85, 3.73, 6.45], [8.2, 9.83, 3.7], [2.15, 8.57, 4.0], [10.5, 9.7, 6.23], [5.37, 10.72, 10.84], [1.54, 2.45, 1.11], [5.25, 9.04, 4.79], [9.91, 4.76, 7.06], [7.83, 0.85, 8.8], [4.94, 2.56, 8.42], [2.94, 0.25, 6.25], [3.37, 10.84, 2.21], [9.9, 3.82, 3.38], [9.08, 6.85, 1.23], [4.48, 4.54, 1.01], [1.75, 7.41, 7.17], [1.22, 5.71, 2.1], [9.72, 1.73, 6.02]], "O": [[0.64, 8.01, 5.25], [5.95, 8.76, 6.69], [8.96, 2.14, 10.02], [8.37, 5.89, 3.04], [5.84, 8.91, 9.71], [9.65, 0.13, 4.65], [9.75, 0.06, 8.08], [4.97, 3.03, 2.38], [6.1, 2.44, 4.99], [9.63, 8.43, 2.73], [2.99, 2.22, 5.63], [8.74, 8.65, 5.54], [5.99, 1.31, 9.63], [2.6, 0.77, 0.28], [3.57, 10.18, 4.25], [8.05, 0.48, 2.38], [1.61, 0.55, 8.71], [3.44, 3.86, 7.93], [0.82, 3.11, 10.3], [3.83, 10.48, 9.37], [2.99, 9.21, 6.71], [1.28, 10.2, 2.8], [5.86, 5.53, 2.39], [6.81, 3.49, 7.85], [0.89, 5.44, 7.19], [10.36, 5.08, 1.28], [0.08, 8.43, 7.81], [6.41, 10.93, 4.67], [1.73, 5.88, 10.91], [7.82, 3.42, 2.64], [1.73, 7.71, 2.09], [0.26, 2.8, 4.72], [10.39, 7.84, 10.96], [2.57, 4.14, 1.95], [5.64, 5.59, 5.24], [3.93, 7.34, 4.22], [2.38, 1.61, 2.87], [4.11, 9.12, 1.11], [9.32, 5.12, 9.04], [10.54, 10.81, 0.07], [10.62, 2.12, 2.1], [7.41, 7.95, 0.52], [3.16, 7.41, 8.96], [7.68, 1.09, 6.71], [5.02, 0.82, 6.89], [5.19, 4.14, 10.05], [3.63, 6.48, 6.7], [0.93, 0.19, 5.8], [8.54, 6.03, 6.14], [3.02, 4.87, 4.78], [8.38, 8.4, 8.92], [5.31, 0.42, 1.77], [10.84, 2.86, 7.42], [0.05, 5.53, 3.89], [6.56, 8.54, 3.29], [6.33, 6.28, 8.41], [1.62, 9.41, 10.42], [7.74, 10.4, 10.49], [8.87, 3.58, 5.43], [7.7, 5.14, 0.59], [4.46, 6.51, 0.36]], "Si": [[2.35, 10.8, 9.94], [6.28, 1.05, 5.87], [7.35, 4.92, 2.19], [4.1, 6.02, 5.22], [7.39, 8.83, 10.14]]}}, "density": {"method": "The volume that VASP's r²SCAN+rVV10 gave after the learned potential's quench.", "known_error": "It was 4% from the measured density (root mean square) in 45 oxide glasses and dense films.", "g_per_cm3": 6.3}, "thermal_conductivity": {"method": "Calculated by the harmonic theory of Allen and Feldman, in r²SCAN+rVV10 without spin, by our plane-wave PAW DFT code. That relaxed the cell's atoms again at its volume, to 0.003 eV/Å, and found its force constants by perturbation theory, at 500 eV and Γ. They were interpolated to 4×4×4 wavevectors, with the long-ranged forces of the Born charges. A mode's diffusivity sums its couplings to the others by the heat flux, and we gave that sum's delta function a Gaussian's standard deviation of 1 meV, which is four spacings of the lower half of the modes. The modes have Bose–Einstein statistics, and the structure is frozen at every temperature. Anharmonicity, the long free paths of sound waves, any electrons' heat and a film's interfaces are left out.", "known_error": "It usually reads low, and it failed its check on films. For about 55 bulk oxide glasses at room temperature, it gave a median 0.8 of the measured value, and 0.65 to 1.1 for eight in ten. About a quarter of those were measured as diffusivities, which we multiplied by our own heat capacities. For 19 oxide and nitride films the median was 0.8 too, but that range was 0.5 to 1.6, and it predicted the changes between one laboratory's films no better than assuming none. In–Zn and In–Ga–Zn oxides read 0.45 to 0.75, and no oxide of Hf or Zr could be checked. Other temperatures are nearly unchecked, and the cold values can be much lower still, as Si₃N₄'s was at 100 K.", "at_300_k_w_per_m_k": 0.687, "along_x_y_and_z_at_300_k_w_per_m_k": [0.686, 0.713, 0.662], "by_temperature_w_per_m_k": {"100 K": 0.407, "150 K": 0.522, "200 K": 0.599, "250 K": 0.651, "300 K": 0.687, "400 K": 0.73, "500 K": 0.753, "600 K": 0.767}}, "dielectric_response": {"method": "Perturbation theory in r²SCAN+rVV10 by our DFT code, on a shifted 2×2×2 mesh, with the ions' part from the harmonic modes at Γ. One soft mode can dominate that part in a cell.", "known_error": "These weren't themselves checked against measurements. In 356 oxide cells both constants were a median 2% above those of a method in VASP, whose static constant erred by about 25% against measured oxides. That one was 1.6 to 1.8 times too high for five of nine films with much La or Zr, and only 0.4 to 0.6 of the four highest measured constants, those of Nb₂O₅, SrTa₂O₆, LaLuO₃ and a bismuth borate.", "electronic_dielectric_constant": 4.13, "static_dielectric_constant": 14.1, "mean_born_charges_e": {"In": 3.23, "O": -2.06, "Si": 3.22}}, "notes_on_the_results": {"remarks": ["1 of the 6 melts showed Bragg peaks at first, and ended amorphous only when cooled again, faster."]}, "run_times": ["r²SCAN+rVV10 relaxation, perturbation theory with a field and Allen–Feldman sums in our DFT code (100 atoms): 615 s on 16 vCPUs (AMD EPYC)."]}